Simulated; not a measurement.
{"formula": "La3ScMg2", "space_group": "P4/mmm", "property": "optical response and colour of a metal", "method": {"name": "r²SCAN", "program": "dft", "known_error": "In our tests on 21 metals, its reflectance near 633 nm missed the measured one by 4 percentage points in the median, but by 19 to 28 in copper, TiN and AuAl₂, and in an earlier test by 38 in VN."}, "notes": ["The spectrum is that of independent particles, without local fields or spin–orbit coupling. The free electrons' damping isn't calculated, but taken as 0.1 eV. The transitions between bands are smeared by 0.1 eV, and their lifetimes, which would smooth peaks and dips, are left out.", "A reflectance is a flat surface's at normal incidence, and the colour is that of its mirror reflection in daylight. They and ε are means over polarisations. The film is free-standing and has that mean ε, and the sunlight is AM1.5G. The sphere is far smaller than the wavelength, and a value for a range is a mean over photon energy. The dip is the lowest clear local minimum from 390 to 750 nm, and its place is only rough.", "These are the figures of the magnetic order that is given, and can change much with that order. The plasma energy and colour can be far off if the moments are false. r²SCAN misplaces the f levels of La, so the transitions from or to them are unreliable.", "The lowest plasmon is taken as the first energy at which ε₁ rises through zero with an ε₂ under 2, or under 5 if that zero is sharp. The strongest peak of energy loss can lie far higher. Over 8 eV ε₁ often grazes zero, so the plasmon can be many eV wide, and another zero could have counted. Its energy hasn't been tested against measurement."], "caution": "The crystal's structure or ground state is in some doubt; see the notes after the results.", "values": {"unscreened_plasma_energy_of_free_electrons_eV": 2.95, "least_unscreened_plasma_energy_over_polarisations_eV": 2.41, "polarisation_of_plasmon_and_onset": "across c", "lowest_plasmon_eV": 10.54, "interband_onset_eV": null, "reflectance_percent": {"450 nm": 58, "550 nm": 59, "633 nm": 59, "650 nm": 59}, "permittivity_at_633_nm": {"ε1": -5.5, "ε2": 19}, "dip_in_reflectance": {"wavelength_nm": 510, "reflectance_percent": 54}, "interband_ε2": {"0.5 eV": 55, "0.75 eV": 44, "1 eV": 39, "1.25 eV": 33, "1.5 eV": 26, "2 eV": 19, "3 eV": 10, "5 eV": 3.5}, "plasmonic_quality_−ε1/ε2_at_633_nm": 0.29, "colour_CIELAB": {"L*": 81, "a*": 2, "b*": 1, "C*": 2}, "sunlight_absorbed_by_an_opaque_piece_percent": 39, "daylight_through_a_10_nm_film_percent": 27, "width_of_hyperbolic_range_eV": 0.0, "absorption_of_a_small_sphere_in_water_um2_per_um3": {"400 to 700 nm": 19, "700 to 1350 nm": 5.1}, "mean_interband_ε2_from_800_to_2500_nm": 38}, "structure": {"cell": {"a": 3.951, "c": 12.124}, "sites": [["La", "1a", 0, 0, 0], ["La", "2g", 0, 0, 0.3313], ["Sc", "1d", 0.5, 0.5, 0.5], ["Mg", "2h", 0.5, 0.5, 0.1685]], "relaxed_in": "r²SCAN", "starting_structure": "a calculated one from the Alexandria database"}, "ground_state": {"method": "r²SCAN", "program": "dft", "energy_above_hull_meV_per_atom": 46, "magnetic_order": "ferrimagnetic", "kind_of_order_is_decided_in_this_method": false}, "notes_on_the_results": {"notes": ["The free electrons' plasma energy is 2.95 eV (3.2 across c and 2.4 along c). The plasmon is given for light polarised across c, where the crystal conducts best. That polarisation's ε₁ first rises through zero at 0.71 eV, but with an ε₂ of 40 that is too damped to count as a plasmon. The lowest zero that is sharp, or has little loss, is the plasmon at 10.54 eV.", "For light polarised across c, the ε₂ of the transitions between bands is already over 1 at 0.3 eV, the lowest energy that is looked at, so no onset is given. A clear window, in which it stays under 1 just above the plasmon, is looked for only where the plasmon lies under 5 eV.", "The absorption of a small sphere of it in water has no strong, clear peak between 0.5 and 5 eV, but rises to 129 μm² per μm³ by 5 eV. The sphere's plasmon needs ε₁ near −3.5 and a small ε₂.", "From 0.3 eV, the lowest energy that is looked at, to 0.71 eV, ε₁ is negative for one polarisation and positive for another. But to count as hyperbolic it has to be larger in size than ε₂ in both, and no such range is 0.05 eV wide. Within that stretch it comes nearest at 0.64 eV, where ε is −6.1 + 42i across c and 8.1 + 58i along c.", "The remaining notes are on the crystal's structure and ground state.", "The magnetic order is undecided, since the lowest states are too close to rank with confidence. DFT often gives a metal weak moments that the real one lacks, so this one's may not be real."]}, "run_times": {"this_property": ["r²SCAN single point with independent-particle optics (6 atoms, 486 k-points, 127 bands, k·p interpolation between the k-points, spin-polarised): 2.5 min on 4 vCPUs (AMD EPYC)."]}}